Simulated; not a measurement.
{"material": "amorphous Ge₂₉Te₇₁", "family": "selector and phase-change alloys", "design": {"base": "Te", "second": "Ge", "second_percent": 29, "third": null, "third_percent": 0, "fourth": null, "fourth_percent": 0}, "nominal_atomic_percent": {"Ge": 29.0, "Te": 71.0}, "method": "One cell of this glass, which learned potentials quenched from the melt and DFT then relaxed. One cell's values scatter about the glass's. The melts were cooled under a load, which was chosen to bring six trial glasses near their measured densities. So fast a quench leaves more disorder than a real glass has, and the composition may really crystallise or unmix. VASP then calculated the cells in r²SCAN+rVV10 at one k-point, without spin. A cell counts as relaxed if no force is over 0.15 eV/Å. A learned potential proposes how the ions follow a strain or a field, and directions in which it slides are pinned. That can leave one cell's modulus a fifth too high. The moduli are Voigt's averages, an upper bound. Neighbours are counted within 0.4 Å of the sum of their covalent radii but not across four-membered rings, and their means are over the atoms. The mean bond length averages each kind of bond's median. The formation energy is from the elements' crystals and molecules, whose runs had their own cutoff and k-meshes, with no correction. The electrons' responses are plain r²SCAN's. The spectrum is of independent electrons on a finer mesh, with the empty bands raised by HSE06's shift. Tauc's line is fitted where α is 100,000 to 400,000 per cm. The index is at 1550 nm, from that spectrum alone. The index leaves out the defects' absorption, below the Tauc gap or under 0.25 eV in r²SCAN. A nearly gapless cell's index can be a fifth from the others'.", "check_against_measurements": {"summary": "Against measurements on chalcogenide films and glasses, this method's mean error, and its root-mean-square error in a change, were: density 3% low and 4% (32 cases, and 1 with no value); Young's modulus 14% low and 20% (32 cases); index 7% high and 11% (18 cases); dielectric constant κ 4% high and 24% (8 cases, and 2 with no value); Tauc gap 22% low and 29% (27 cases). Over amorphous materials of all sorts, they were 1% high and 2% for 50 bond lengths, and 1% high and 13% for 53 coordination numbers. Between like materials the Tauc gap did no better than predicting no change. There were too few cases to judge dielectric constant κ. No formation energy or thermal conductivity was compared.", "properties": {"density": {"bar": "met", "least_change_taken_as_resolved": "10%"}, "Young's modulus": {"bar": "missed, with an error in a change of 20%, against a bar of 13% and 44% for predicting no change", "least_change_taken_as_resolved": "22%"}, "refractive index": {"bar": "missed, with an error in a change of 11%, against a bar of 3.5% and 22% for predicting no change", "least_change_taken_as_resolved": "13%"}, "mean bond length": {"bar": "missed, with an error in a change of 2.7% among films, against a bar of 2% and 22% for predicting no change", "least_change_taken_as_resolved": "4%"}, "mean coordination number": {"bar": "missed, with an error in a change of 13% (15% among films), against a bar of 10% and 69% for predicting no change", "least_change_taken_as_resolved": "17%"}}, "failed": {"Tauc gap, between like materials": "an error in a change of 29%, against a bar of 9% and 24% for predicting no change"}}, "atoms_in_the_cell": {"Ge": 29, "Te": 71}, "density_g_per_cm3": 5.324, "youngs_modulus_gpa": 17.912, "mean_coordination": 2.64, "mean_bond_length_angstrom": 2.664, "formation_energy_ev_per_atom": 0.074, "refractive_index": 4.333, "tauc_gap_ev": 0.553, "bulk_modulus_gpa": 14.044, "shear_modulus_gpa": 6.956, "hse06_gap_between_levels_at_gamma_ev": 0.522, "failures": ["It gave no response to a field. Its ε∞ was very uneven or far too large, as a level in the gap can make it, and is left out."], "structure_from_the_learned_potential": {"cubic_cell_side_angstrom": 15.133, "positions_angstrom": {"Ge": [[0.121, 12.999, 0.097], [9.805, 2.193, 6.009], [5.765, 5.616, 2.263], [13.863, 9.178, 4.741], [1.029, 2.237, 10.365], [9.686, 6.684, 12.963], [3.655, 12.578, 7.791], [7.585, 0.199, 15.131], [7.247, 4.663, 5.668], [0.856, 8.366, 7.384], [1.845, 5.144, 0.579], [12.286, 7.256, 5.559], [8.545, 4.954, 14.344], [4.036, 2.66, 4.124], [1.546, 7.124, 14.124], [9.411, 10.562, 11.866], [11.308, 12.02, 4.28], [13.677, 14.63, 12.541], [4.618, 11.57, 9.811], [6.575, 12.124, 14.576], [6.906, 1.801, 13.297], [13.455, 5.221, 11.645], [10.747, 11.501, 8.354], [8.729, 5.267, 7.611], [1.675, 7.398, 10.767], [9.512, 0.353, 1.708], [1.891, 5.447, 9.257], [1.682, 14.794, 2.853], [5.903, 15.05, 9.924]], "Te": [[8.28, 13.579, 13.276], [14.77, 13.916, 4.233], [14.623, 7.547, 12.267], [9.546, 10.015, 4.718], [4.076, 0.003, 8.048], [5.445, 3.042, 1.984], [11.355, 0.241, 5.296], [6.963, 12.661, 9.899], [1.446, 3.595, 12.646], [1.07, 9.242, 0.531], [1.045, 12.53, 7.588], [1.573, 3.464, 3.744], [5.003, 10.36, 13.465], [9.103, 3.767, 4.062], [15.069, 10.912, 13.658], [13.569, 7.646, 7.99], [12.409, 0.18, 8.636], [13.019, 4.187, 2.664], [14.533, 6.308, 1.497], [8.46, 11.381, 6.936], [1.526, 9.683, 9.548], [10.122, 2.911, 14.528], [13.013, 1.51, 11.038], [7.523, 6.079, 9.741], [14.161, 12.571, 11.009], [5.064, 12.409, 3.627], [7.633, 1.719, 9.27], [3.716, 6.987, 1.416], [11.007, 10.435, 14.04], [3.577, 0.095, 4.573], [1.264, 1.836, 1.484], [6.164, 4.304, 13.528], [11.512, 7.739, 14.508], [7.66, 8.743, 8.564], [3.52, 3.649, 10.132], [4.859, 9.085, 9.091], [1.201, 10.156, 5.474], [8.652, 13.118, 2.773], [4.806, 0.727, 12.123], [11.67, 14.001, 14.061], [6.233, 6.783, 4.574], [10.451, 13.724, 9.767], [10.52, 3.438, 8.165], [13.944, 1.279, 5.141], [3.33, 11.997, 12.034], [3.569, 7.39, 12.496], [4.833, 10.99, 6.083], [9.798, 7.429, 6.608], [11.261, 7.881, 2.837], [7.882, 8.448, 12.513], [2.076, 12.472, 1.722], [9.143, 1.984, 11.908], [5.603, 9.982, 2.387], [13.363, 4.841, 5.271], [8.175, 6.288, 1.424], [0.565, 7.451, 3.714], [7.968, 0.424, 6.584], [14.627, 4.291, 9.306], [5.331, 14.077, 0.656], [1.257, 13.953, 10.063], [10.98, 5.709, 10.857], [13.917, 3.641, 13.69], [12.727, 10.237, 2.548], [5.081, 3.326, 6.406], [7.963, 10.475, 0.983], [7.581, 0.407, 3.635], [12.732, 11.604, 6.696], [2.449, 6.347, 6.901], [0.812, 15.066, 13.786], [11.145, 9.573, 10.043], [13.098, 13.83, 1.373]]}}, "structure_relaxed_by_dft": {"cubic_cell_side_angstrom": 15.158, "positions_angstrom": {"Ge": [[0.278, 13.007, 0.124], [9.76, 2.293, 5.972], [5.725, 5.659, 2.269], [13.889, 8.7, 4.376], [0.751, 2.133, 10.306], [9.829, 6.782, 13.127], [3.809, 12.501, 7.734], [7.603, 0.289, 0.086], [7.194, 4.794, 5.716], [0.813, 8.296, 7.33], [2.05, 5.036, 0.466], [12.352, 7.179, 5.793], [8.606, 5.062, 14.478], [4.054, 2.66, 4.122], [1.385, 7.16, 14.267], [9.727, 10.799, 12.092], [11.361, 12.105, 4.252], [13.85, 14.524, 12.484], [4.746, 11.495, 9.769], [6.541, 12.242, 14.545], [6.939, 1.872, 13.398], [13.461, 5.204, 11.786], [10.798, 11.667, 8.373], [8.73, 5.394, 7.61], [1.64, 7.41, 10.803], [9.438, 0.42, 1.89], [1.849, 5.421, 9.321], [1.693, 14.786, 2.937], [6.097, 15.009, 10.006]], "Te": [[8.321, 13.714, 13.339], [14.742, 13.926, 4.223], [14.601, 7.558, 12.298], [9.264, 10.32, 4.514], [4.261, 15.064, 8.135], [5.345, 3.076, 1.888], [11.312, 0.279, 5.414], [7.126, 12.538, 10.048], [1.618, 3.555, 12.453], [0.928, 9.251, 0.66], [1.207, 12.58, 7.524], [1.591, 3.464, 3.718], [5.025, 10.41, 13.477], [9.014, 3.898, 4.045], [0.319, 10.966, 13.656], [13.551, 7.716, 8.062], [12.452, 0.366, 8.515], [12.27, 4.309, 2.637], [14.446, 5.655, 1.227], [8.459, 11.418, 7.094], [1.561, 9.65, 9.458], [10.136, 3.007, 14.729], [13.157, 1.476, 11.09], [7.582, 6.073, 9.829], [14.305, 12.531, 10.883], [4.987, 12.426, 3.664], [7.777, 1.719, 9.373], [3.691, 7.032, 1.384], [11.506, 10.5, 14.115], [3.551, 0.115, 4.689], [1.282, 1.779, 1.505], [6.196, 4.383, 13.699], [11.759, 7.723, 14.631], [7.704, 8.722, 8.734], [3.515, 3.651, 10.17], [4.887, 8.988, 9.013], [0.938, 9.928, 5.294], [8.474, 13.137, 2.828], [4.905, 0.763, 12.132], [11.795, 13.851, 13.952], [6.107, 6.861, 4.605], [10.46, 13.985, 9.644], [10.489, 3.535, 8.146], [13.94, 1.286, 5.116], [3.375, 11.999, 11.917], [3.451, 7.484, 12.641], [4.75, 10.81, 5.961], [9.804, 7.6, 6.641], [10.706, 8.299, 2.776], [8.169, 8.661, 12.614], [2.207, 12.467, 1.829], [9.177, 2.089, 12.047], [5.603, 10.026, 2.294], [13.122, 4.679, 5.17], [8.143, 6.379, 1.535], [0.424, 6.979, 3.371], [8.011, 0.442, 6.605], [14.531, 4.341, 9.405], [5.332, 14.179, 0.676], [1.428, 13.937, 9.961], [11.013, 5.667, 11.024], [14.009, 3.596, 13.746], [12.716, 10.213, 2.533], [5.138, 3.299, 6.421], [7.942, 10.561, 0.942], [7.41, 0.401, 3.734], [12.688, 11.551, 6.634], [2.395, 6.248, 6.926], [0.95, 15.018, 13.732], [11.267, 9.792, 10.102], [13.181, 13.831, 1.282]]}}, "run_times": ["melt and quench on a learned NEP in LAMMPS, and an anneal on PET-MAD-S 1.6, 6 runs (100 atoms): 954 to 1,323 s each on 4 vCPUs (AMD EPYC).", "r²SCAN+rVV10 relaxation in VASP, 6 runs (100 atoms): 780 to 1,800 s each on 16 vCPUs (AMD EPYC, Intel Xeon).", "r²SCAN response to a field in VASP, with no result, 2 runs: 62 to 106 s each on 16 vCPUs (Intel Xeon).", "r²SCAN+rVV10 elastic constants in VASP, 6 runs (100 atoms): 850 to 1,568 s each on 16 vCPUs (AMD EPYC, Intel Xeon).", "HSE06 levels in VASP, 4 runs (100 atoms): 187 to 1,286 s each on 16 vCPUs (AMD EPYC, Intel Xeon).", "r²SCAN optical spectrum in VASP, 4 runs (100 atoms): 486 to 1,096 s each on 16 vCPUs (AMD EPYC, Intel Xeon).", "r²SCAN response to a field in VASP, 2 runs (100 atoms): 4,077 to 4,292 s each on 16 vCPUs (AMD EPYC).", "r²SCAN+rVV10 force constants in VASP, 2 runs (100 atoms): 515 to 1,008 s each on 16 vCPUs (AMD EPYC, Intel Xeon)."]}